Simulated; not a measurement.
{"formula": "Cu2CdGeTe3S", "space_group": "Cm", "property": "point defect", "of": {"defect": "N on S's site"}, "method": {"name": "DD-RSH-CAM supercell at one k-point, with the atoms held where r²SCAN+rVV10 left them after a search in PBEsol, and corrected for its size", "program": "VASP 6.6.1, with our DFT code for the band gap and the permittivities, and pydefect 0.10.1 for the correction", "known_error": "Four deep acceptors' levels were 0.4 to 1.2 eV deeper than measured."}, "notes": ["Those differ slightly, which adds to the error of any difference between the runs, and can by itself fail a check.", "Only the nearest neighbours are listed, so longer bonds may be left out.", "The remaining notes are on the crystal's structure and ground state.", "The ground state's two gaps alone don't show whether spin–orbit coupling has inverted the bands.", "r²SCAN+rVV10 puts Cu's and Ag's filled d levels too high, so such a compound's gap is typically 0.6 to 1.1 eV too narrow, and can close."], "caution": "Some of these results are doubtful; see the notes after them.", "structure": {"cell": {"a": 8.445, "b": 8.477, "c": 7.086, "beta": 125.56}, "sites": [["Cu", "4b", 0, 0.2242, 0], ["Cd", "2a", 0.4713, 0, 0.4572], ["Ge", "2a", 0.0076, 0, 0.4664], ["Te", "2a", 0.6253, 0, 0.1921], ["Te", "4b", 0.1309, 0.2377, 0.7524], ["S", "2a", 0.0962, 0, 0.2144]], "relaxed_in": "r²SCAN+rVV10", "starting_structure": "a calculated one from the Open Quantum Materials Database"}, "values": {"host_band_gap_eV": 0.9, "stable_charges": [0, -1], "transition_levels": [{"charges": "0/-1", "above_valence_band_eV": null, "below_conduction_band_eV": null}]}, "ground_state": {"method": "r²SCAN+rVV10", "program": "our DFT code", "energy_above_hull_meV_per_atom": 34, "magnetic_order": "none"}, "notes_on_the_results": {"notes": ["Charges from +1 to −1 were calculated, in a supercell of 48 atoms whose images lie 11.0 Å apart. There, at one mean-value k-point, away from Γ, VASP relaxed ten defect structures with PBEsol, and then, with r²SCAN+rVV10, the best at each charge that the defect held. A relaxation stops, often at its first step in the second functional, once it is predicted to gain under 4 meV more in the first or 8 meV in the second, and that gain is counted. One that runs out of steps may have up to 50 meV left. The size correction (after Kumagai and Oba) uses a static permittivity of 12.4 to 13.9 by axis, from our DFT code's perturbation theory with r²SCAN. That functional gives this crystal a direct gap of only 0.28 eV, so the permittivity is a rough one, from a coarse k-mesh that avoids the points of high symmetry.", "VASP then ran DD-RSH-CAM on two of the defect's structures and on the perfect cell, with the atoms held. Those are the states that were stable in r²SCAN or might become so, and the hybrid hasn't tested any other charge. The valence-band top is the perfect cell's highest level, moved by r²SCAN's step from its k-point to the true top, and the gap of 0.9 eV is DD-RSH-CAM's by our DFT code. These values leave out spin–orbit coupling, which narrows the ground state's gap by 0.08 eV. DD-RSH-CAM's share of exact exchange falls from 100% at short range to 8% at long range, which is the inverse of the crystal's electronic permittivity, and is half way between at 0.4 Å. In our tests DD-RSH-CAM gives Cu₂O its measured gap, but makes those of CuCl, CuBr and CuI 0.5 to 0.8 eV too wide.", "A carrier is widely spread in the hybrid. In so small a cell its exchange with itself and the size correction then make its level too deep, so that isn't settled. In our tests such acceptors came out 0.15 to 0.35 eV deeper than measured.", "As the Fermi level rises through the gap, the defect's charge goes from 0 to −1. (0/−1) isn't settled, and came out 0.13 eV above the valence-band top and 0.77 eV below the conduction-band bottom. No positive state was found to be stable in the gap.", "Counting from the valence-band top, the study from r²SCAN+rVV10's energies, in HSE06's gap of 0.8 eV, has (0/−1) shallow, about 0.026 eV from the valence-band top by a hydrogen-like model.", "At a charge of −1, it has 1 Ge at 1.84 Å, 2 Cu at 1.95 Å and 1 Cd at 2.23 Å, where S had 2 Cu at 2.27 Å, 1 Ge at 2.30 Å and 1 Cd at 2.58 Å. At a charge of 0, with one unpaired electron and 42% of the atoms' spin on one N, one Cu and five Te, it has 1 Ge at 1.85 Å, 2 Cu at 1.95 Å and 1 Cd at 2.24 Å, where S had 2 Cu at 2.27 Å, 1 Ge at 2.30 Å and 1 Cd at 2.58 Å.", "At a charge of −1, DD-RSH-CAM leaves a force of 1.3 eV/Å, net of any in the perfect cell, on an atom, so that state might gain up to some tenths of an eV by relaxing. At a charge of 0 a carrier has a wide orbital, which in so small a cell gains up to 0.14 eV too much by exchange with itself, so it may be bound that much less."]}, "run_times": {"this_property": ["Our DFT code, r²SCAN DFPT permittivity and Born charges with their ground state (8 atoms, 200 k-points, further k-points of its own for the field's response): 2.9 min on 16 vCPUs (AMD EPYC).", "Our DFT code, RPA@r²SCAN dielectric matrix at one q-point with its ground state (8 atoms, 4 k-points, 861 empty bands, 150 eV screening cutoff): 17 s on 16 vCPUs (AMD EPYC).", "Our DFT code, DD-RSH-CAM single point, 2 runs (8 atoms, 75 k-points): 70 s to 2.0 min each on 16 vCPUs.", "Our DFT code, DD-RSH-CAM's screened stand-in single point with band energies (8 atoms, 75 k-points, bands at 3 k-points): 2.1 min on 16 vCPUs (AMD EPYC).", "Our DFT code, r²SCAN single point, 2 runs (8 atoms): 8 s (48 k-points) and 20 s (200 k-points) on 4 vCPUs (AMD EPYC).", "Our DFT code, r²SCAN single point with band energies (8 atoms, 120 k-points, bands at 172 k-points): 15 s on 16 vCPUs (AMD EPYC).", "Our DFT code, r²SCAN single point with band energies, 2 runs (8 atoms): 13 s (120 k-points, bands at 10 k-points) and 16 s (100 k-points, bands at 4 k-points) on 4 vCPUs.", "Our DFT code, HSE06 single point with band energies, 2 runs (8 atoms, 75 k-points): 62 s (bands at 3 k-points) and 2.4 min (bands at 5 k-points) on 16 vCPUs.", "Our DFT code, HSE06 single point (8 atoms, 75 k-points): 70 s on 16 vCPUs (AMD EPYC).", "Our DFT code, r²SCAN DFPT permittivity and Born charges with their ground state (8 atoms, 45 k-points): 10 min on 4 vCPUs (Intel Xeon 6975P-C).", "Our DFT code, r²SCAN DFPT Γ-point phonons with their ground state (8 atoms, 45 k-points): 47 min on 4 vCPUs (Intel Xeon 6975P-C).", "pydefect, finite-size charge corrections, 10 runs: 2 to 3 s each on 4 vCPUs, summing to 22 s.", "Its runs, timed or not, include those on the perfect crystal, and the semilocal search for the defect's structures."]}}